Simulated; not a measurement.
{"formula": "AsSF", "space_group": "P2_1/m", "property": "refractive index and optical absorption", "method": {"name": "r²SCAN+rVV10 by independent particles, moved to HSE06's gap, without excitons, local fields, phonons or spin–orbit coupling", "program": "dft", "known_error": "In our tests on 54 crystals with direct gaps over 1.2 eV, it missed the refractive index measured below the gap by 3% on average, while Abbe numbers were about a quarter too high, and absorption near the edge was often only half the measured."}, "notes": ["Local fields would lower the index and the absorption most for light polarised perpendicular to its chains.", "The onsets share the error of HSE06's gap. In our tests on 150 semiconductors to which it gave 1 to 4 eV, HSE06 missed the measured gap by 0.3 eV on average, and was up to about 1 eV too narrow in ionic ones.", "Coordinates of k are in the reciprocal axes of the conventional cell.", "The remaining notes are on the crystal's structure and ground state.", "The gap in r²SCAN+rVV10 is typically 20 to 30% too narrow, by our tests."], "caution": "The crystal's structure or ground state is in some doubt; see the notes after the results.", "structure": {"cell": {"a": 4.668, "b": 3.266, "c": 8.117, "beta": 92.7}, "sites": [["As", "2e", 0.2366, 0.25, 0.1702], ["S", "2e", 0.764, 0.25, 0.6393], ["F", "2e", 0.6166, 0.25, 0.1407]], "relaxed_in": "r²SCAN+rVV10", "starting_structure": "a calculated one from the Alexandria database"}, "values": {"refractive_index_at_long_wavelengths": 2.19, "electronic_permittivity": 4.78, "refractive_index_at_589_nm": 2.29, "refractive_index_at_589_nm_by_polarisation": {"nearly perpendicular to the bc plane": 1.89, "at 3° from c": 2.28, "along b": 2.63}, "birefringence_at_long_wavelengths": 0.634, "birefringence_at_589_nm": 0.737, "abbe_number": 16, "onset_of_direct_absorption_at_1_per_μm_eV": 3.59, "onset_above_band_gap_eV": 0.15, "onset_of_direct_absorption_at_10_per_μm_eV": 4.21, "direct_absorption_at_589_nm_per_μm": 0, "efficiency_of_an_ideal_solar_cell_0.5_μm_thick_by_direct_absorption_percent": 0.9}, "ground_state": {"method": "r²SCAN+rVV10", "program": "dft", "energy_above_hull_meV_per_atom": 54, "magnetic_order": "none"}, "notes_on_the_results": {"notes": ["Every transition is moved up by 0.64 eV, which makes the least direct gap 3.57 eV, as in HSE06. The band gap in HSE06 is 3.44 eV, and without phonons nothing is absorbed between the two.", "The transition across r²SCAN+rVV10's least direct gap, at a point near k = (0.47, 0, −0.22), is weak: its Kane energy 2|p|²/m is 1.00 eV, as a mean over polarisations. The first transition at that point whose mean Kane energy is 1 eV or more lies 1.84 eV higher.", "Some polarisation reaches 1 per μm at 3.57 eV, and at 4.09 eV all of them do, a spread of 0.52 eV. The first polarisation lies along c and the last along a, 88° apart.", "Up to 11 eV, the mean ε₂, smoothed, has peaks of 12 at 5.7 eV and 4.4 at 10.1 eV.", "The remaining notes are on the crystal's structure and ground state.", "The crystal's relaxation began in space group P-1 with 6 atoms in the primitive cell, and ended within 0.03 Å of the higher symmetry of space group P2_1/m.", "Started from a learned potential's guess instead, DFT relaxes the crystal into another form, with space group C2/m and 20.57 Å³ per atom, which is 5 meV per atom lower."]}, "run_times": {"this_property": ["HSE06 single point with band energies (6 atoms, 80 k-points, bands at 8 k-points): 20 s on 16 vCPUs (AMD EPYC).", "r²SCAN+rVV10 single point with independent-particle optics, 2 runs (6 atoms, 140 k-points): 17 s (1 k-point for the optics, 12 empty bands) and 4.4 min (25 empty bands) on 4 vCPUs (AMD EPYC).", "Together these used 24 vCPU-minutes."]}}